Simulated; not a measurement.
{"formula": "MgAu8Zn2", "space_group": "C2/m", "property": "relaxed structure and formation energy", "method": {"name": "r²SCAN", "program": "dft", "known_error": "On alloys and other crystals with few anions or none in our tests, it missed measured formation enthalpies by 0.05 eV per atom and volumes by 1.5% on average. Its competing phases and elements may have used any of our builds. Put on one zero, their energies agreed within 0.13 meV per atom in nine of ten, but about one magnetic run in fifty ended in another state."}, "notes": ["A learned potential took the relaxation's first steps, and DFT finished it. No distortion of lower symmetry was looked for, except any that an order of spins or orbitals brings, so the crystal may be unstable against one.", "The values with spin–orbit coupling rest on a further run, with no atom moved. All the others leave it out.", "The hull is built from a list of measured and predicted phases of these elements, in the same method. Most of those were relaxed by a learned potential and then loosely by DFT, which in a few left the potential's cell as it was.", "In our tests the cohesive energies of 22 transition metals missed by 0.4 eV per atom on average, and a compound carries its elements' errors in proportion.", "The states at the Fermi level are averaged over about 0.1 eV.", "A label such as Au1 counts that element's sites, in the structure's order.", "The formation energy is relative to hcp Mg, fcc Au and hcp Zn.", "Our list of phases has no other structure of this formula, so none was compared."], "values": {"formation_energy_eV_per_atom": -0.248, "energy_above_hull_meV_per_atom": 3, "cohesive_energy_eV_per_atom": 3.16, "band_gap_eV": 0.0, "states_at_fermi_level_per_eV_per_atom": 0.23, "unenhanced_sommerfeld_coefficient_mJ_per_K2_per_mol_of_atoms": 0.54, "density_g_per_cm3": 15.53, "volume_Å3_per_atom": 16.82, "magnetic_order": "none", "formation_energy_with_spin_orbit_eV_per_atom": -0.255, "band_gap_with_spin_orbit_eV": 0.0, "states_at_fermi_level_with_spin_orbit_per_eV_per_atom": 0.23, "dimensions_of_bonding": 3, "is_polar": false, "nearest_neighbours_Å": {"Au–Zn": 2.67, "Mg–Au": 2.79}, "neighbours": {"Mg": "12 Au at 2.79 to 2.96 Å [cuboctahedron]", "Au1": "3 Zn (2 at 2.67 and 1 at 2.94 Å), 8 Au at 2.83 to 3.26 Å and 1 Mg at 2.89 Å", "Au2": "3 Zn (1 at 2.69 and 2 at 2.89 Å), 1 Mg at 2.79 Å and 8 Au at 2.83 to 2.94 Å [cuboctahedron]", "Au3": "3 Zn (2 at 2.75 and 1 at 2.78 Å), 7 Au at 2.83 to 3.03 Å and 2 Mg at 2.96 Å [cuboctahedron]", "Au4": "1 Zn at 2.78 Å, 9 Au at 2.83 to 3.08 Å and 2 Mg at 2.90 Å [cuboctahedron]", "Zn": "10 Au at 2.67 to 2.94 Å"}, "shortest_distances_of_other_pairs_Å": {"Zn–Zn": 3.28, "Mg–Zn": 3.96}, "lowest_mixture_of_other_formulas": [{"formula": "Mg3Au10", "space_group": "P6_3/m", "share_of_atoms": 0.394, "formation_energy_eV_per_atom": -0.382, "structure_is_by_analogy": true}, {"formula": "Au3Zn", "space_group": "Cmce", "share_of_atoms": 0.364, "formation_energy_eV_per_atom": -0.149, "structure_is_from": "the Materials Project"}, {"formula": "Au5Zn3", "space_group": "Ibam", "share_of_atoms": 0.242, "formation_energy_eV_per_atom": -0.192, "structure_is_from": "the Materials Project"}], "energy_above_that_mixture_meV_per_atom": 3}, "structure": {"cell": {"a": 14.537, "b": 4.084, "c": 6.636, "beta": 110.02}, "sites": [["Mg", "2a", 0, 0, 0], ["Au", "4i", 0.1042, 0, 0.4577], ["Au", "4i", 0.1771, 0, 0.9222], ["Au", "4i", 0.3508, 0, 0.7899], ["Au", "4i", 0.46, 0, 0.2687], ["Zn", "4i", 0.283, 0, 0.3439]], "relaxed_in": "r²SCAN", "before_relaxation": {"source": "a calculated one from the Alexandria database", "space_group": "C2/m", "cell": {"a": 14.545, "b": 4.203, "c": 6.658, "beta": 110.12}, "sites": [["Mg", "2a", 0, 0, 0], ["Au", "4i", 0.1028, 0, 0.4578], ["Au", "4i", 0.1783, 0, 0.9255], ["Au", "4i", 0.3528, 0, 0.7926], ["Au", "4i", 0.4579, 0, 0.2689], ["Zn", "4i", 0.2809, 0, 0.3497]]}}, "notes_on_the_results": {"notes": ["The relaxed crystal is itself among the listed phases, one from Alexandria.", "No lower state came from starting with parallel spins."]}, "run_times": {"relaxation_and_ground_state": ["The learned potential PET-MAD, first guess at the structure, which DFT may not use (11 atoms): 14 s on 4 vCPUs (AMD EPYC).", "r²SCAN single point, 2 runs (11 atoms): 14 s (200 k-points, light settings) and 19 s (60 k-points, spin-polarised) on 4 vCPUs (AMD EPYC).", "r²SCAN single point, 3 runs (11 atoms): from 10 s (200 k-points, spin-polarised, light settings) to 14 s (512 k-points) on 16 vCPUs (AMD EPYC), summing to 34 s.", "r²SCAN relaxation, 2 runs (11 atoms): 16 s (225 k-points, 6 steps) and 16 s (512 k-points, 5 steps) on 16 vCPUs.", "r²SCAN single point with band energies (11 atoms, 270 k-points, bands at 366 k-points): 22 s on 16 vCPUs (AMD EPYC).", "r²SCAN single point with density of states (11 atoms, 135 k-points, 1,080-point k-mesh for the density of states): 14 s on 16 vCPUs (AMD EPYC).", "r²SCAN+SOC single point with density of states (11 atoms, 135 k-points, 1,080-point k-mesh for the density of states): 65 s on 16 vCPUs (AMD EPYC).", "Together these used 48 vCPU-minutes."]}}